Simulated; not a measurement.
{"formula": "Mg14ZnFeO16", "space_group": "Pmmm", "property": "electronic permittivity and Born charges", "method": {"name": "HSE06 perturbation theory, with the ions held, on the structure from r²SCAN+U (U = 2.5 eV on Fe), in its magnetic order", "program": "dft", "known_error": "In our tests of HSE06 on 15 magnetic insulators, beside four in which it gave no value or didn't finish, the electronic permittivity was typically 6% from the measured one, and no crystal's mean error was much over 10%, except in two compounds of Eu, whose values were 20 and 51% too high."}, "notes": ["The indices and the reflectance, at normal incidence, hold well below the gap and above the vibrations, and the polarisability is by Clausius and Mossotti's relation. A single permittivity is a mean over directions, and the single index and the reflectance follow from the mean electronic permittivity. The principal indices are listed lowest first, and the birefringence is their spread.", "Tensors have x along a and y in the plane of a and b, and a Born tensor is that of the atom at its site's listed position, with a row for each direction of the field. An element's sites are numbered in the structure's order.", "The structure's stability wasn't tested in HSE06.", "The remaining notes are on the crystal's structure and ground state.", "In our tests on oxides, the gap in r²SCAN with a U missed measured ones by 0.5 eV on average, and was about as often too wide as too narrow.", "r²SCAN+U can choose the wrong magnetic order, or give one to a crystal that really has none."], "caution": "Some of these results are doubtful; see the notes after them.", "structure": {"cell": {"a": 4.205, "b": 8.451, "c": 8.458}, "sites": [["Mg", "1a", 0, 0, 0], ["Mg", "1e", 0, 0.5, 0], ["Mg", "2o", 0.5, 0.2495, 0], ["Mg", "2p", 0.5, 0.2471, 0.5], ["Mg", "2s", 0.5, 0, 0.2496], ["Mg", "2t", 0.5, 0.5, 0.2474], ["Mg", "4u", 0, 0.2499, 0.25], ["Zn", "1c", 0, 0, 0.5], ["Fe", "1g", 0, 0.5, 0.5], ["O", "1b", 0.5, 0, 0], ["O", "1d", 0.5, 0, 0.5], ["O", "1f", 0.5, 0.5, 0], ["O", "1h", 0.5, 0.5, 0.5], ["O", "2m", 0, 0.2496, 0], ["O", "2n", 0, 0.2462, 0.5], ["O", "2q", 0, 0, 0.2456], ["O", "2r", 0, 0.5, 0.2438], ["O", "4v", 0.5, 0.2503, 0.251]], "relaxed_in": "r²SCAN+U (U = 2.5 eV on Fe)", "starting_structure": "a calculated one from the Materials Project"}, "values": {"electronic_permittivity": 3.17, "refractive_index": 1.78, "principal_refractive_indices": [1.773, 1.784, 1.788], "birefringence": 0.014, "reflectance_below_the_gap": 0.079, "electronic_polarisability_Å3_per_formula_unit": 30.1, "electronic_permittivity_tensor": [[3.2, 0, 0], [0, 3.18, 0], [0, 0, 3.14]], "born_charges_e": [{"site": "Mg1", "mean": 2.03, "tensor": [[1.98, 0, 0], [0, 1.99, 0], [0, 0, 2.12]]}, {"site": "Mg2", "mean": 2.04, "tensor": [[1.98, 0, 0], [0, 1.99, 0], [0, 0, 2.14]]}, {"site": "Mg3", "mean": 2.02, "tensor": [[2.0, 0, 0], [0, 2.01, 0], [0, 0, 2.06]]}, {"site": "Mg4", "mean": 1.99, "tensor": [[2.02, 0, 0], [0, 2.02, 0], [0, 0, 1.93]]}, {"site": "Mg5", "mean": 2.01}, {"site": "Mg6", "mean": 2.0, "tensor": [[2.01, 0, 0], [0, 1.98, 0], [0, 0, 2.02]]}, {"site": "Mg7", "mean": 2.01, "tensor": [[1.99, 0, 0], [0, 2.02, 0.02], [0, 0.02, 2.02]]}, {"site": "Zn", "mean": 2.3, "tensor": [[2.35, 0, 0], [0, 2.38, 0], [0, 0, 2.18]]}, {"site": "Fe", "mean": 2.16, "tensor": [[2.54, 0, 0], [0, 2.05, 0], [0, 0, 1.89]]}, {"site": "O1", "mean": -2.03, "tensor": [[-2.0, 0, 0], [0, -2.0, 0], [0, 0, -2.09]]}, {"site": "O2", "mean": -2.1, "tensor": [[-2.45, 0, 0], [0, -1.99, 0], [0, 0, -1.87]]}, {"site": "O3", "mean": -2.03, "tensor": [[-2.0, 0, 0], [0, -1.99, 0], [0, 0, -2.1]]}, {"site": "O4", "mean": -2.13, "tensor": [[-2.72, 0, 0], [0, -1.87, 0], [0, 0, -1.79]]}, {"site": "O5", "mean": -2.03, "tensor": [[-1.99, 0, 0], [0, -2.0, 0], [0, 0, -2.1]]}, {"site": "O6", "mean": -2.07, "tensor": [[-1.95, 0, 0], [0, -2.49, 0], [0, 0, -1.77]]}, {"site": "O7", "mean": -2.06, "tensor": [[-1.98, 0, 0], [0, -2.0, 0], [0, 0, -2.22]]}, {"site": "O8", "mean": -2.02, "tensor": [[-1.96, 0, 0], [0, -1.87, 0], [0, 0, -2.24]]}, {"site": "O9", "mean": -1.99, "tensor": [[-1.99, 0, 0], [0, -1.99, -0.01], [0, -0.01, -1.99]]}]}, "ground_state": {"method": "r²SCAN+U", "program": "dft", "energy_above_hull_meV_per_atom": 10, "magnetic_order": "antiferromagnetic"}, "notes_on_the_results": {"notes": ["Those differ slightly, which adds to the error of any difference between the runs, and can by itself fail a check.", "The field's k-mesh was a little too coarse. So HSE06's response is corrected by half of the change that PBEsol+U shows from that mesh to a converged one, since HSE06's electronic permittivity changed by about that share in our tests. Uncorrected, the mean electronic permittivity is 3.15.", "The remaining notes are on the crystal's structure and ground state.", "The lowest calculated mixture of competing phases rests on the fitted energy of Fe, with which that metal's compounds are usually off by 0.1 eV for each of its atoms, and seldom by over 0.3. Alloys and other metal-rich compounds of Fe are left out in r²SCAN+U, and one of them might lower the mixture.", "The electrons with a U may settle in several states, and the search for others didn't end, so a lower one may have been missed."]}, "run_times": {"this_property": ["HSE06 single point (64 atoms, 4 k-points, spin-polarised): 15 min on 16 vCPUs (Intel Xeon).", "HSE06 DFPT permittivity and Born charges with their ground state (64 atoms, 4 k-points, spin-polarised): 29 min on 32 vCPUs (AMD EPYC).", "PBEsol+U single point, 3 runs (64 atoms, spin-polarised): from 14 s (3×3×3 k-mesh) to 81 s (96 k-points) on 16 vCPUs, summing to 1.8 min.", "PBEsol+U search for the lowest filling of the orbitals (64 atoms, 4 k-points, spin-polarised, light settings): 82 s on 16 vCPUs (AMD EPYC).", "PBEsol+U single point with band energies, 2 runs (64 atoms, 96 k-points, spin-polarised): 63 s (bands at 43 k-points) and 67 s (bands at 15 k-points) on 16 vCPUs.", "PBEsol+U DFPT permittivity and Born charges with their ground state (64 atoms, 4 k-points, spin-polarised): 3.1 min on 16 vCPUs (AMD EPYC).", "PBEsol+U DFPT permittivity and Born charges with their ground state (64 atoms, 36 k-points, further k-points of its own for the field's response, spin-polarised): 7.3 min on 16 vCPUs (AMD EPYC).", "Together these used 24 vCPU-hours."]}}